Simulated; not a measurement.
{"material": "amorphous Si₀.₉Lu₀.₁O₁.₉₅ on Si", "family": "amorphous insulators on silicon, germanium and other cubic channels", "design": {"channel": "Si", "host": "Si", "guest": "Lu", "share": 0.1, "nitrogen": 0}, "what": "one cell of amorphous Si₀.₉Lu₀.₁O₁.₉₅", "formula": "Lu4O76Si35", "method": "Quenched from the melt with the learned potential PET-MAD, which also gave the vibrations, and relaxed with its cell in r²SCAN (our DFT code). The gap with vibrations is from one snapshot, so its difference from the gap at rest is noisy. A gap is at Γ. It passes over one filled level for every 20 anions, and up to as many empty ones that are spread over fewer than ten atoms. The optical permittivity is from r²SCAN in VASP.", "check_against_measurements": {"summary": "This method failed its check, against internal photoemission from one group on 12 channels and photoemission from seven groups on silicon. Between channels, a change in the insulator's conduction edge over the channel's valence edge was 0.68 eV off (root mean square), where 0.5 was allowed and predicting no change gives 0.70. A change of insulator was 0.69 eV off for electrons, against 0.64, and 0.87 for holes, against 0.92. Without silica, both were about twice as far off as predicting no change. Against internal photoemission, the conduction edges of insulators other than silica lay 0.5 eV too low on silicon, on average, and 0.5 eV too high on germanium. Barriers for holes were 0.7 eV too high on average, and Al₂O₃'s and HfO₂'s on silicon 0.9 to 2.3 eV too high. Nine of the alloy channels weren't compared, SiGe among them. The channel's gap, which the barrier for electrons subtracts, is unchecked, as are the density, the permittivity and the bonds.", "properties": {}}, "caveats": ["By our own rule, a cell is partly crystallised if its cations' strongest Bragg peak is over half a perfect crystal's. Glassy ones have 0.15 to 0.4 of it, and some lie between.", "The hybrid's gaps of these glasses can miss those of real films by about 2 eV either way. Silica's is 9.9 eV against a measured 8.9 (Afanas'ev and Stesmans, 2000)."], "quench_ps": 13.8, "partly_crystallised": false, "density_g_cm3": 2.824, "optical_permittivity_zz": 2.248, "gap_ev": {"r2scan": 5.05, "hse06": 6.194, "dielectric_dependent_pbe0": 8.941, "dielectric_dependent_pbe0_with_vibrations": 8.684}, "cations": {"Lu": {"anions_around": 6.25, "median_bond_angstrom": 2.236}, "Si": {"anions_around": 4.029, "median_bond_angstrom": 1.623}}, "largest_force_left_ev_angstrom": 0.052, "structure_from_learned_potential": {"lattice_angstrom": [[11.926, 0.0, 0.0], [0.0, 11.926, 0.0], [0.0, 0.0, 11.926]], "sites_fractional": [["O", 0.9208, 0.6917, 0.7935], ["Si", 0.9039, 0.0593, 0.968], ["Si", 0.1546, 0.4629, 0.8722], ["O", 0.2836, 0.0189, 0.3161], ["O", 0.6886, 0.6544, 0.4226], ["O", 0.7657, 0.6868, 0.6561], ["O", 0.3793, 0.8252, 0.2966], ["Si", 0.1028, 0.7971, 0.0691], ["O", 0.7955, 0.4265, 0.0955], ["O", 0.9431, 0.6994, 0.5628], ["O", 0.7979, 0.9687, 0.9592], ["O", 0.7629, 0.1305, 0.7111], ["O", 0.2955, 0.3944, 0.1702], ["O", 0.7754, 0.82, 0.1041], ["O", 0.41, 0.9705, 0.1343], ["Si", 0.5641, 0.3704, 0.536], ["O", 0.2205, 0.336, 0.5389], ["O", 0.3232, 0.7091, 0.7037], ["O", 0.9301, 0.5039, 0.6694], ["O", 0.8924, 0.9538, 0.7383], ["Si", 0.8284, 0.3505, 0.2019], ["Si", 0.9912, 0.8166, 0.313], ["Si", 0.9699, 0.1481, 0.2034], ["O", 0.6621, 0.5207, 0.8005], ["Si", 0.8886, 0.6318, 0.6721], ["O", 0.136, 0.1534, 0.4452], ["Si", 0.3239, 0.1525, 0.9527], ["Si", 0.5891, 0.5709, 0.3903], ["Si", 0.3582, 0.3368, 0.2771], ["O", 0.8618, 0.7649, 0.3138], ["O", 0.27, 0.6343, 0.2879], ["O", 0.1683, 0.8669, 0.8373], ["O", 0.1013, 0.1268, 0.2309], ["O", 0.8869, 0.3106, 0.7554], ["O", 0.8632, 0.5934, 0.9804], ["Lu", 0.2914, 0.7473, 0.8679], ["O", 0.3973, 0.8571, 0.9404], ["O", 0.0147, 0.308, 0.5804], ["O", 0.8752, 0.0592, 0.5327], ["Si", 0.7127, 0.9338, 0.0613], ["O", 0.6159, 0.299, 0.4324], ["Si", 0.9839, 0.3778, 0.6932], ["O", 0.0527, 0.5131, 0.2174], ["O", 0.3045, 0.2092, 0.0789], ["Lu", 0.7762, 0.8264, 0.783], ["O", 0.4384, 0.0791, 0.9492], ["O", 0.2244, 0.0751, 0.9069], ["O", 0.7611, 0.6233, 0.1835], ["Si", 0.6186, 0.3945, 0.774], ["Si", 0.0537, 0.6549, 0.4901], ["Si", 0.9669, 0.651, 0.9181], ["Lu", 0.7702, 0.7798, 0.4989], ["O", 0.6414, 0.3589, 0.6451], ["O", 0.4375, 0.3283, 0.561], ["O", 0.1535, 0.6426, 0.5762], ["Si", 0.3339, 0.4044, 0.5166], ["O", 0.8939, 0.1309, 0.3167], ["Si", 0.6077, 0.6156, 0.8858], ["Si", 0.8162, 0.0187, 0.6505], ["O", 0.6232, 0.4747, 0.2986], ["O", 0.4846, 0.3987, 0.7983], ["O", 0.0732, 0.5708, 0.8957], ["O", 0.3397, 0.719, 0.4829], ["O", 0.1461, 0.9224, 0.0464], ["O", 0.7434, 0.9745, 0.3868], ["Si", 0.6464, 0.9556, 0.2892], ["Si", 0.8703, 0.0303, 0.4016], ["O", 0.6864, 0.2981, 0.8427], ["O", 0.0723, 0.3454, 0.369], ["O", 0.8505, 0.1724, 0.9172], ["O", 0.4692, 0.6035, 0.8788], ["O", 0.3309, 0.521, 0.582], ["Si", 0.7591, 0.7515, 0.2202], ["O", 0.3169, 0.2772, 0.8972], ["Si", 0.2016, 0.1282, 0.3248], ["O", 0.0157, 0.0244, 0.9052], ["Si", 0.1095, 0.2833, 0.4843], ["O", 0.0458, 0.8038, 0.1929], ["O", 0.0712, 0.752, 0.3989], ["Si", 0.1404, 0.9701, 0.9165], ["O", 0.2778, 0.5113, 0.833], ["O", 0.3518, 0.4235, 0.3819], ["O", 0.0113, 0.5408, 0.4347], ["O", 0.9988, 0.763, 0.985], ["O", 0.4882, 0.3059, 0.2492], ["Si", 0.3951, 0.9544, 0.2672], ["O", 0.6528, 0.8178, 0.2772], ["O", 0.4853, 0.6385, 0.3385], ["Si", 0.6092, 0.3396, 0.302], ["O", 0.5201, 0.9926, 0.3203], ["Si", 0.004, 0.457, 0.3276], ["O", 0.9326, 0.2719, 0.1632], ["O", 0.5908, 0.9269, 0.0076], ["O", 0.1775, 0.4092, 0.9971], ["O", 0.3969, 0.4385, 0.0027], ["O", 0.9658, 0.9376, 0.3691], ["Si", 0.4565, 0.9549, 0.0062], ["Si", 0.2997, 0.341, 0.0301], ["Si", 0.4071, 0.4801, 0.874], ["Si", 0.795, 0.2248, 0.8048], ["O", 0.7258, 0.9145, 0.6215], ["Lu", 0.2055, 0.5544, 0.1546], ["O", 0.5564, 0.5021, 0.5035], ["O", 0.6444, 0.5685, 0.0093], ["O", 0.2892, 0.2291, 0.3142], ["O", 0.0928, 0.3916, 0.7751], ["O", 0.9301, 0.0663, 0.1022], ["O", 0.7138, 0.284, 0.2357], ["Si", 0.3656, 0.7019, 0.3508], ["Si", 0.2914, 0.6516, 0.5901], ["O", 0.6513, 0.7386, 0.8657], ["O", 0.1979, 0.7025, 0.0478], ["Si", 0.7651, 0.5536, 0.0663], ["O", 0.6966, 0.0106, 0.1745], ["O", 0.8732, 0.4219, 0.3088]]}, "structure_after_r2scan": {"lattice_angstrom": [[11.775, 0.36, -0.038], [0.36, 12.102, -0.318], [-0.038, -0.318, 11.981]], "sites_fractional": [["O", 0.9, 0.6958, 0.8006], ["Si", 0.8971, 0.0602, 0.9773], ["Si", 0.1511, 0.4661, 0.8672], ["O", 0.2868, 0.023, 0.3232], ["O", 0.7018, 0.6453, 0.4152], ["O", 0.7504, 0.692, 0.652], ["O", 0.3884, 0.8294, 0.3048], ["Si", 0.1042, 0.7904, 0.071], ["O", 0.8065, 0.4314, 0.0926], ["O", 0.9363, 0.6982, 0.5755], ["O", 0.7901, 0.9771, 0.9688], ["O", 0.7754, 0.1249, 0.7115], ["O", 0.2967, 0.3944, 0.1599], ["O", 0.7809, 0.8261, 0.1111], ["O", 0.4169, 0.9649, 0.143], ["Si", 0.5746, 0.3704, 0.5256], ["O", 0.2212, 0.3603, 0.5352], ["O", 0.3354, 0.7109, 0.7042], ["O", 0.9144, 0.5047, 0.6765], ["O", 0.8822, 0.9302, 0.738], ["Si", 0.8335, 0.3594, 0.1997], ["Si", 0.9977, 0.812, 0.3151], ["Si", 0.9699, 0.1503, 0.2133], ["O", 0.6582, 0.5114, 0.7924], ["Si", 0.8747, 0.6342, 0.677], ["O", 0.1488, 0.1699, 0.447], ["Si", 0.3142, 0.14, 0.9523], ["Si", 0.597, 0.5691, 0.3932], ["Si", 0.3582, 0.3338, 0.2649], ["O", 0.8687, 0.7638, 0.3144], ["O", 0.2789, 0.6456, 0.2824], ["O", 0.1663, 0.853, 0.8456], ["O", 0.1041, 0.1251, 0.2345], ["O", 0.8906, 0.3054, 0.7558], ["O", 0.8648, 0.5944, 0.9827], ["Lu", 0.2967, 0.7334, 0.8717], ["O", 0.396, 0.8438, 0.9523], ["O", 0.0136, 0.3182, 0.5765], ["O", 0.8886, 0.0368, 0.5369], ["Si", 0.7106, 0.9359, 0.067], ["O", 0.6261, 0.2996, 0.4172], ["Si", 0.9765, 0.3798, 0.6946], ["O", 0.0559, 0.5184, 0.2244], ["O", 0.2973, 0.2098, 0.0741], ["Lu", 0.7443, 0.8325, 0.7789], ["O", 0.431, 0.0616, 0.9531], ["O", 0.2132, 0.0623, 0.9177], ["O", 0.7564, 0.6314, 0.18], ["Si", 0.6197, 0.3865, 0.7641], ["Si", 0.0516, 0.6597, 0.5016], ["Si", 0.9586, 0.657, 0.9191], ["Lu", 0.7668, 0.7765, 0.4958], ["O", 0.6478, 0.3461, 0.6361], ["O", 0.4448, 0.3382, 0.5435], ["O", 0.1538, 0.6496, 0.5874], ["Si", 0.3368, 0.4157, 0.5038], ["O", 0.8997, 0.1382, 0.3305], ["Si", 0.6042, 0.6071, 0.8828], ["Si", 0.8189, 0.0062, 0.6496], ["O", 0.6146, 0.4743, 0.2915], ["O", 0.4832, 0.3921, 0.785], ["O", 0.0689, 0.5775, 0.8864], ["O", 0.3216, 0.7365, 0.4848], ["O", 0.1411, 0.9141, 0.0552], ["O", 0.7468, 0.9934, 0.3861], ["Si", 0.6467, 0.9653, 0.2968], ["Si", 0.8774, 0.0329, 0.4024], ["O", 0.6875, 0.296, 0.8379], ["O", 0.0724, 0.3517, 0.3672], ["O", 0.8521, 0.1728, 0.9203], ["O", 0.4638, 0.5925, 0.8834], ["O", 0.3429, 0.5356, 0.5636], ["Si", 0.7637, 0.7572, 0.2216], ["O", 0.3099, 0.2571, 0.8903], ["Si", 0.2071, 0.1361, 0.3247], ["O", 0.0065, 0.0105, 0.9124], ["Si", 0.1135, 0.2992, 0.4834], ["O", 0.0617, 0.784, 0.1999], ["O", 0.0648, 0.7559, 0.416], ["Si", 0.1351, 0.958, 0.9262], ["O", 0.2751, 0.5068, 0.8278], ["O", 0.3474, 0.4252, 0.369], ["O", 0.0149, 0.5472, 0.4405], ["O", 0.9929, 0.7639, 0.993], ["O", 0.4917, 0.301, 0.2382], ["Si", 0.3997, 0.9547, 0.2751], ["O", 0.6598, 0.8276, 0.2887], ["O", 0.4881, 0.6461, 0.3627], ["Si", 0.6112, 0.3405, 0.2902], ["O", 0.5182, 0.9997, 0.3335], ["Si", 0.0044, 0.465, 0.3296], ["O", 0.941, 0.2734, 0.1721], ["O", 0.5926, 0.9156, 0.0058], ["O", 0.1757, 0.4133, 0.9886], ["O", 0.3971, 0.4213, 0.99], ["O", 0.9712, 0.9409, 0.3488], ["Si", 0.4547, 0.9437, 0.0126], ["Si", 0.2969, 0.3345, 0.0189], ["Si", 0.406, 0.4717, 0.8692], ["Si", 0.8029, 0.2218, 0.8049], ["O", 0.7162, 0.9203, 0.6133], ["Lu", 0.2065, 0.5575, 0.157], ["O", 0.5774, 0.5009, 0.5043], ["O", 0.6458, 0.5648, 0.0042], ["O", 0.2927, 0.2302, 0.3014], ["O", 0.089, 0.3923, 0.7727], ["O", 0.9229, 0.071, 0.1113], ["O", 0.7215, 0.2913, 0.2208], ["Si", 0.3658, 0.7124, 0.3573], ["Si", 0.2931, 0.6624, 0.5885], ["O", 0.641, 0.7267, 0.8611], ["O", 0.2015, 0.6931, 0.0416], ["Si", 0.7677, 0.5554, 0.0643], ["O", 0.6826, 0.0142, 0.1792], ["O", 0.872, 0.4365, 0.3071]]}, "run_times": ["r²SCAN and HSE06 on the channel's crystal in our DFT code (8 atoms): 26 s on 16 vCPUs (Intel Xeon).", "melt, quench and vibrations of the glass with PET-MAD, 6 runs (115 atoms): 2,272 to 2,447 s each on 4 vCPUs (AMD EPYC).", "r²SCAN relaxation of the glass in our DFT code, 6 runs (115 atoms): 280 to 426 s each on 16 vCPUs (AMD EPYC, Intel Xeon).", "levels of the glass in our DFT code, once with HSE06 and twice with dielectric-dependent PBE0, 6 runs (115 atoms): 407 to 612 s each on 16 vCPUs (AMD EPYC, Intel Xeon).", "melt and quench of the insulator on the channel with PET-MAD, 10 runs (228 atoms): 899 to 1,506 s each on 16 vCPUs (AMD EPYC, Intel Xeon).", "r²SCAN relaxation of the stack in our DFT code, 10 runs (228 atoms): 119 to 189 s each on 16 vCPUs (AMD EPYC, Intel Xeon)."]}